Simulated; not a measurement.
{"formula": "Zr5Pd3", "space_group": "Pmmm", "property": "relaxed structure and formation energy", "method": {"name": "r²SCAN", "program": "dft", "known_error": "On alloys and other crystals with few anions or none in our tests, it missed measured formation enthalpies by 0.05 eV per atom and volumes by 1.5% on average. Its competing phases and elements may have used any of our builds. Put on one zero, their energies agreed within 0.13 meV per atom in nine of ten, but about one magnetic run in fifty ended in another state."}, "notes": ["DFT took every step of the relaxation. No distortion of lower symmetry was looked for, except any that an order of spins or orbitals brings, so the crystal may be unstable against one.", "The hull is built from a list of measured and predicted phases of these elements, in the same method. Most of those were relaxed by a learned potential and then loosely by DFT, which in a few left the potential's cell as it was.", "In our tests the cohesive energies of 22 transition metals missed by 0.4 eV per atom on average, and a compound carries its elements' errors in proportion.", "The states at the Fermi level are averaged over about 0.1 eV.", "A label such as Zr1 counts that element's sites, in the structure's order.", "The formation energy is relative to ω-Zr (lower in r²SCAN than its usual form) and fcc Pd (ferromagnetic in r²SCAN, unlike the real metal; the moments lower that metal by about 10 meV per Pd atom)."], "caution": "Some of these results are doubtful; see the notes after them.", "values": {"formation_energy_eV_per_atom": -0.505, "energy_above_hull_meV_per_atom": 33, "cohesive_energy_eV_per_atom": 5.6, "band_gap_eV": 0.0, "states_at_fermi_level_per_eV_per_atom": 0.77, "unenhanced_sommerfeld_coefficient_mJ_per_K2_per_mol_of_atoms": 1.82, "density_g_per_cm3": 8.16, "volume_Å3_per_atom": 19.71, "magnetic_order": "antiferromagnetic", "kind_of_order_is_decided_in_this_method": false, "net_moment_μB_per_formula_unit": 0.0, "dimensions_of_bonding": 3, "is_polar": false, "nearest_neighbours_Å": {"Zr–Pd": 2.81}, "neighbours": {"Zr1": "8 Pd (4 at 2.87 and 4 at 2.97 Å) and 6 Zr at 3.05 to 3.51 Å", "Zr2, Zr3 and Zr4": "4 Pd at 2.81 to 2.99 Å and 9 Zr at 3.11 to 3.56 Å", "Pd1": "8 Zr (4 at 2.89 and 4 at 2.90 Å) and 3 Pd (1 at 3.15 and 2 at 3.29 Å)", "Pd2": "8 Zr (4 at 2.81 and 4 at 2.97 Å) and 4 Pd (2 at 3.29 and 2 at 3.30 Å)", "Pd3": "8 Zr (4 at 2.87 and 4 at 2.99 Å) and 5 Pd (1 at 3.14, 2 at 3.29 and 2 at 3.30 Å)"}, "lowest_mixture_of_other_formulas": [{"formula": "Zr2Pd", "space_group": "I4/mmm", "share_of_atoms": 0.75, "formation_energy_eV_per_atom": -0.49, "structure_is_from": "the Materials Project"}, {"formula": "ZrPd", "space_group": "Cmcm", "share_of_atoms": 0.25, "formation_energy_eV_per_atom": -0.68, "structure_is_from": "the Materials Project"}], "energy_above_that_mixture_meV_per_atom": 33}, "structure": {"cell": {"a": 3.287, "b": 6.562, "c": 14.621}, "sites": [["Zr", "2m", 0, 0.2324, 0], ["Zr", "2s", 0.5, 0, 0.3781], ["Zr", "2t", 0.5, 0.5, 0.3857], ["Zr", "4u", 0, 0.2571, 0.2388], ["Pd", "2n", 0, 0.2402, 0.5], ["Pd", "2s", 0.5, 0, 0.1335], ["Pd", "2t", 0.5, 0.5, 0.1074]], "relaxed_in": "r²SCAN", "before_relaxation": {"source": "a calculated one from the Alexandria database", "space_group": "P4/mmm", "cell": {"a": 3.289, "c": 14.737}, "sites": [["Zr", "1a", 0, 0, 0], ["Zr", "2g", 0, 0, 0.2408], ["Zr", "2h", 0.5, 0.5, 0.382], ["Pd", "1b", 0, 0, 0.5], ["Pd", "2h", 0.5, 0.5, 0.1235]]}}, "notes_on_the_results": {"notes": ["The crystal's relaxation began in space group P4/mmm with 8 atoms in the primitive cell, and didn't keep that symmetry.", "Started from a learned potential's guess instead, DFT relaxes the crystal into another form, which isn't clearly lower.", "Another structure of this formula, one from Alexandria in space group P4/mmm, lies 3 meV per atom above the crystal, which counts as a tie, and has nearly the same volume.", "The magnetic order is undecided, since the lowest states are too close to rank with confidence. DFT often gives a metal weak moments that the real one lacks, so this one's may not be real.", "Against the structure on which the magnetic orders were first compared, the lowest one's relaxation shifts atoms by up to 0.25 Å."]}, "run_times": {"relaxation_and_ground_state": ["The learned potential PET-MAD, first guess at the structure, which DFT may not use (8 atoms): 10 s on 4 vCPUs (Intel Xeon).", "r²SCAN single point, 21 runs: from 9 s (8 atoms, 64 k-points, spin-polarised) to 39 s (8 atoms, 576 k-points, spin-polarised) on 4 vCPUs (AMD EPYC), summing to 7.0 min.", "r²SCAN single point, 11 runs (spin-polarised): from 13 s (16 atoms, 128 k-points, light settings) to 1.9 min (32 atoms, 144 k-points) on 16 vCPUs (AMD EPYC), summing to 7.0 min.", "r²SCAN relaxation, 2 runs (8 atoms): 17 s (98 k-points, spin-polarised, 4 steps) and 22 s (256 k-points, 8 steps) on 4 vCPUs (AMD EPYC).", "r²SCAN relaxation, 3 runs (spin-polarised): from 13 s (8 atoms, 256 k-points, 4 steps) to 2.9 min (32 atoms, 99 k-points, 10 steps) on 16 vCPUs (AMD EPYC), summing to 5.1 min.", "r²SCAN single point, 4 runs (16 atoms, 128 k-points, spin-polarised, light settings): 53 to 59 s each on 4 vCPUs (AMD EPYC), summing to 3.7 min.", "r²SCAN single point with band energies (32 atoms, 144 k-points, bands at 107 k-points, spin-polarised): 3.8 min on 16 vCPUs (AMD EPYC).", "Together these used 5.0 vCPU-hours."]}}